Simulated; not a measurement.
{"formula": "LaCo2Zn3", "space_group": "Pmma", "property": "altermagnetism and spin splitting", "method": {"name": "r²SCAN", "program": "dft", "known_error": "Its classing of a given order agreed with a second analysis for all 137 antiferromagnets in our tests, so it is as sure as the calculated order and structure."}, "notes": ["These values belong to the calculated collinear order, which may well not be the real one, and another order would have others.", "The remaining notes are on the crystal's structure and ground state.", "r²SCAN puts the magnetic metals Cr, Fe and Co too low in energy beside many of their compounds, so one that has been made can seem unstable, most of all where that element is among its competing phases.", "r²SCAN can give a metal moments that are too large, or that the real one lacks, and can choose the wrong order."], "values": {"is_altermagnet": false, "largest_spin_moment_within_a_sphere_μB": 1.6}, "structure": {"cell": {"a": 8.879, "b": 4.173, "c": 5.365}, "sites": [["La", "2e", 0.25, 0, 0.2494], ["Co", "4i", 0.0997, 0, 0.7602], ["Zn", "2b", 0, 0.5, 0], ["Zn", "2d", 0, 0.5, 0.5], ["Zn", "2f", 0.25, 0.5, 0.7461]], "relaxed_in": "r²SCAN", "starting_structure": "a calculated one from the Alexandria database"}, "ground_state": {"method": "r²SCAN", "program": "dft", "energy_above_hull_meV_per_atom": 134, "magnetic_order": "antiferromagnetic"}, "notes_on_the_results": {"notes": ["In the calculated order, spins are parallel out to 3.12 Å, and opposed in all of the Co–Co pairs at 3.31 Å and in all at 4.17 Å. The real crystal's pattern can be another.", "It isn't an altermagnet, since a translation takes one spin's atoms to the other's, which makes the two spins' bands the same at every k-point. None of the orders that were searched is one.", "The remaining notes are on the crystal's structure and ground state.", "The crystal's relaxation began in space group P6/mmm with 6 atoms in the primitive cell, and didn't keep that symmetry."]}}